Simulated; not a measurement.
{"material": "amorphous Ge₂₇As₁₈Te₅₅", "family": "selector and phase-change alloys", "design": {"base": "Te", "second": "Ge", "second_percent": 27, "third": "As", "third_percent": 18, "fourth": null, "fourth_percent": 0}, "nominal_atomic_percent": {"As": 18.0, "Ge": 27.0, "Te": 55.0}, "method": "One cell of this glass, which learned potentials quenched from the melt and DFT then relaxed. One cell's values scatter about the glass's. The melts were cooled under a load, which was chosen to bring six trial glasses near their measured densities. So fast a quench leaves more disorder than a real glass has, and the composition may really crystallise or unmix. VASP then calculated the cells in r²SCAN+rVV10 at one k-point, without spin. A cell counts as relaxed if no force is over 0.15 eV/Å. A learned potential proposes how the ions follow a strain or a field, and directions in which it slides are pinned. That can leave one cell's modulus a fifth too high. The moduli are Voigt's averages, an upper bound. Neighbours are counted within 0.4 Å of the sum of their covalent radii but not across four-membered rings, and their means are over the atoms. The mean bond length averages each kind of bond's median. The formation energy is from the elements' crystals and molecules, whose runs had their own cutoff and k-meshes, with no correction. The electrons' responses are plain r²SCAN's. The spectrum is of independent electrons on a finer mesh, with the empty bands raised by HSE06's shift. Tauc's line is fitted where α is 100,000 to 400,000 per cm. The index is at 1550 nm, from that spectrum alone. The index leaves out the defects' absorption, below the Tauc gap or under 0.25 eV in r²SCAN. A nearly gapless cell's index can be a fifth from the others'.", "check_against_measurements": {"summary": "Against measurements on chalcogenide films and glasses, this method's mean error, and its root-mean-square error in a change, were: density 3% low and 4% (32 cases, and 1 with no value); Young's modulus 14% low and 20% (32 cases); index 7% high and 11% (18 cases); dielectric constant κ 4% high and 24% (8 cases, and 2 with no value); Tauc gap 22% low and 29% (27 cases). Over amorphous materials of all sorts, they were 1% high and 2% for 50 bond lengths, and 1% high and 13% for 53 coordination numbers. Between like materials the Tauc gap did no better than predicting no change. There were too few cases to judge dielectric constant κ. No formation energy or thermal conductivity was compared.", "properties": {"density": {"bar": "met", "least_change_taken_as_resolved": "10%"}, "Young's modulus": {"bar": "missed, with an error in a change of 20%, against a bar of 13% and 44% for predicting no change", "least_change_taken_as_resolved": "22%"}, "refractive index": {"bar": "missed, with an error in a change of 11%, against a bar of 3.5% and 22% for predicting no change", "least_change_taken_as_resolved": "13%"}, "mean bond length": {"bar": "missed, with an error in a change of 2.7% among films, against a bar of 2% and 22% for predicting no change", "least_change_taken_as_resolved": "4%"}, "mean coordination number": {"bar": "missed, with an error in a change of 13% (15% among films), against a bar of 10% and 69% for predicting no change", "least_change_taken_as_resolved": "17%"}}, "failed": {"Tauc gap, between like materials": "an error in a change of 29%, against a bar of 9% and 24% for predicting no change"}}, "atoms_in_the_cell": {"As": 18, "Ge": 27, "Te": 55}, "density_g_per_cm3": 5.346, "youngs_modulus_gpa": 21.153, "mean_coordination": 2.74, "mean_bond_length_angstrom": 2.637, "formation_energy_ev_per_atom": 0.079, "bulk_modulus_gpa": 18.485, "shear_modulus_gpa": 8.078, "failures": [], "structure_from_the_learned_potential": {"cubic_cell_side_angstrom": 14.67, "positions_angstrom": {"As": [[10.53, 5.452, 9.858], [3.59, 7.275, 14.161], [6.689, 9.04, 5.678], [5.34, 14.405, 10.403], [4.776, 7.102, 8.935], [8.531, 12.776, 9.115], [13.955, 7.052, 0.156], [12.244, 1.827, 7.952], [1.731, 5.251, 2.433], [3.137, 12.968, 8.384], [7.479, 3.98, 7.38], [14.014, 0.544, 0.812], [6.407, 1.717, 9.242], [7.191, 12.932, 11.181], [6.85, 12.114, 7.403], [5.263, 12.043, 3.629], [13.967, 5.68, 2.25], [3.38, 8.038, 3.643]], "Ge": [[8.548, 0.519, 8.73], [6.398, 6.632, 5.349], [11.54, 12.223, 10.975], [6.439, 10.693, 0.115], [14.417, 9.14, 1.446], [4.275, 2.917, 12.458], [13.741, 0.23, 3.236], [10.967, 7.996, 9.708], [14.016, 11.646, 13.422], [11.428, 6.944, 4.531], [2.687, 5.002, 0.179], [1.621, 2.896, 3.233], [7.087, 7.397, 9.662], [10.658, 2.184, 1.125], [14.487, 14.29, 9.022], [6.713, 8.102, 11.987], [7.813, 3.704, 2.788], [4.789, 8.912, 7.264], [7.361, 14.609, 4.954], [13.689, 5.76, 7.925], [8.139, 5.156, 9.461], [10.387, 13.026, 13.428], [5.332, 9.563, 3.676], [7.525, 0.395, 0.478], [0.009, 10.624, 9.341], [1.668, 2.612, 7.228], [2.054, 5.273, 10.706]], "Te": [[7.865, 12.259, 3.923], [12.95, 2.868, 0.113], [1.868, 1.225, 1.201], [0.939, 13.126, 3.315], [8.732, 5.57, 5.633], [8.753, 8.958, 8.441], [13.262, 13.895, 12.336], [14.142, 2.148, 9.765], [1.524, 7.762, 12.465], [10.137, 14.296, 1.262], [13.993, 7.938, 3.794], [5.047, 5.928, 3.276], [6.534, 8.569, 1.599], [8.388, 3.047, 0.114], [12.841, 11.203, 1.015], [10.612, 5.827, 2.105], [8.989, 11.053, 14.651], [11.728, 4.25, 7.021], [13.567, 11.511, 4.684], [3.246, 2.95, 9.35], [2.501, 8.386, 6.089], [8.648, 0.078, 12.37], [5.439, 14.286, 6.712], [1.164, 14.504, 6.769], [1.892, 11.878, 13.905], [4.563, 0.271, 12.832], [1.541, 3.634, 12.873], [4.676, 3.325, 0.521], [10.811, 10.663, 6.084], [5.153, 10.116, 12.593], [1.432, 12.851, 10.534], [9.343, 1.02, 6.29], [13.031, 9.949, 11.652], [13.996, 5.255, 10.445], [9.922, 9.073, 4.044], [3.421, 2.526, 5.086], [2.2, 10.082, 1.363], [5.041, 10.941, 8.993], [9.127, 8.304, 12.982], [5.059, 5.156, 7.16], [4.987, 12.619, 1.085], [11.488, 7.881, 0.458], [14.001, 2.532, 4.412], [2.332, 9.094, 10.191], [1.635, 11.59, 6.772], [5.486, 6.005, 12.891], [10.307, 2.901, 3.585], [11.825, 13.621, 4.483], [9.8, 5.633, 12.391], [1.09, 5.15, 6.497], [6.363, 1.357, 3.043], [7.334, 3.306, 11.161], [10.62, 1.475, 10.007], [12.518, 12.678, 8.465], [12.706, 8.156, 7.545]]}}, "structure_relaxed_by_dft": {"cubic_cell_side_angstrom": 14.748, "positions_angstrom": {"As": [[10.549, 5.496, 10.019], [3.549, 7.272, 14.183], [6.776, 9.122, 5.766], [5.544, 14.363, 10.561], [4.77, 7.164, 9.021], [8.708, 12.797, 9.146], [13.808, 7.077, 0.09], [12.347, 1.849, 7.995], [1.632, 5.366, 2.358], [3.214, 13.126, 8.378], [7.447, 3.97, 7.431], [14.051, 0.533, 0.788], [6.513, 1.583, 9.298], [7.425, 12.877, 11.254], [6.96, 12.162, 7.459], [5.351, 12.154, 3.731], [13.911, 5.681, 2.168], [3.28, 8.416, 3.767]], "Ge": [[8.698, 0.471, 8.729], [6.352, 6.729, 5.333], [11.583, 12.236, 10.948], [6.414, 10.768, 0.164], [14.437, 9.117, 1.372], [4.388, 2.982, 12.582], [13.795, 0.229, 3.245], [10.945, 8.055, 9.794], [14.113, 11.749, 13.392], [11.418, 6.956, 4.604], [2.671, 4.995, 0.164], [1.542, 3.023, 3.251], [7.101, 7.389, 9.728], [10.703, 2.116, 1.144], [14.571, 14.318, 9.01], [6.727, 8.175, 12.041], [7.847, 3.723, 2.686], [4.884, 9.017, 7.389], [7.5, 14.726, 4.959], [13.64, 5.872, 7.956], [8.171, 5.148, 9.534], [10.565, 13.035, 13.632], [5.42, 9.677, 3.751], [7.603, 0.307, 0.375], [0.072, 10.646, 9.386], [1.751, 2.789, 7.36], [2.013, 5.282, 10.89]], "Te": [[7.97, 12.336, 3.948], [12.945, 2.851, 0.049], [1.784, 1.254, 1.242], [1.112, 13.396, 3.055], [8.588, 5.397, 5.461], [8.749, 8.872, 8.416], [13.231, 13.998, 12.33], [14.296, 2.158, 9.789], [1.465, 7.717, 12.544], [10.226, 14.311, 1.334], [13.991, 7.912, 3.736], [4.62, 6.141, 3.449], [6.477, 8.612, 1.623], [8.518, 2.935, 14.74], [12.893, 11.221, 0.874], [10.624, 5.854, 2.155], [8.963, 11.168, 0.143], [11.698, 4.283, 7.134], [14.151, 11.504, 4.427], [3.404, 3.216, 9.433], [2.55, 8.551, 6.287], [8.843, 14.742, 12.479], [5.607, 14.345, 6.765], [1.236, 14.58, 6.765], [1.916, 11.774, 13.861], [4.903, 0.35, 12.994], [1.519, 3.586, 12.967], [4.724, 3.417, 0.596], [10.826, 10.71, 6.173], [5.147, 10.185, 12.698], [1.509, 12.887, 10.507], [9.537, 1.0, 6.286], [13.192, 10.005, 11.628], [14.035, 5.212, 10.461], [9.865, 9.064, 4.179], [3.38, 2.638, 5.079], [2.151, 10.1, 1.38], [5.147, 11.094, 9.09], [9.1, 8.34, 13.155], [5.097, 5.235, 7.207], [4.943, 12.667, 1.217], [11.422, 8.098, 0.713], [14.045, 2.53, 4.472], [2.398, 9.098, 10.334], [1.753, 11.745, 6.667], [5.284, 6.049, 12.66], [10.319, 2.93, 3.582], [12.13, 13.371, 4.573], [9.709, 5.692, 12.516], [0.937, 5.208, 6.512], [6.387, 1.407, 3.103], [7.311, 3.266, 11.209], [10.765, 1.416, 10.062], [12.633, 12.607, 8.46], [12.646, 8.289, 7.525]]}}, "run_times": ["melt and quench on a learned NEP in LAMMPS, and an anneal on PET-MAD-S 1.6, 6 runs (100 atoms): 991 to 1,114 s each on 4 vCPUs (AMD EPYC).", "r²SCAN+rVV10 relaxation in VASP, 6 runs (100 atoms): 728 to 2,196 s each on 16 vCPUs (AMD EPYC, Intel Xeon).", "r²SCAN response to a field in VASP, 4 runs (100 atoms): 2,799 to 6,384 s each on 16 vCPUs (AMD EPYC, Intel Xeon).", "r²SCAN+rVV10 force constants in VASP, 3 runs (100 atoms): 540 to 1,611 s each on 16 vCPUs (AMD EPYC).", "r²SCAN+rVV10 elastic constants in VASP, 6 runs (100 atoms): 863 to 1,674 s each on 16 vCPUs (AMD EPYC, Intel Xeon).", "HSE06 levels in VASP, 4 runs (100 atoms): 232 to 307 s each on 16 vCPUs (AMD EPYC).", "r²SCAN optical spectrum in VASP, 4 runs (100 atoms): 390 to 1,076 s each on 16 vCPUs (AMD EPYC, Intel Xeon)."]}